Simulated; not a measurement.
{"step": "SiH3F* → SiH2F* + H*", "face": "Rh(111)", "about": "Part of a network of reactions for the thermal atomic layer deposition of Rh on itself. The slab was cut from the crystal at rev-vdW-DF2's lattice (a = 3.811 Å), and is 6.6 Å thick, with its lowest 50% of atoms held. In rev-vdW-DF2's tests of this slab with Cl, CO and an adatom, a finer k-mesh than the energies' moved an energy of adsorption by up to 0.01 eV (0.6%), a wider cell (where the site was the same) by 0.04 eV (2.1%), and more held layers by 0.06 eV (3.0%), where the percentages are of those energies' mean size. The clean slab has no moment in rev-vdW-DF2, but r²SCAN+rVV10 has a magnetic state that is 3 meV an atom lower, which isn't used.", "method": "Plane-wave PAW DFT in our DFT code. rev-vdW-DF2 made the structures and vibrations, from starts that learned potentials proposed, and r²SCAN+rVV10, optB88-vdW and RPBE are single points on those structures. optB88-vdW is close kin to rev-vdW-DF2, so their agreement shows little, and RPBE has no dispersion, so it binds large fragments too weakly. A star marks what is adsorbed. Each fragment is alone in its cell on a clean face, where a film that grows is crowded and rough. Energies are electronic, with no zero-point energy unless they say so. The slab is Rh64, with its lowest 32 atoms held, in a cell of 1.01 nm² by 25 Å, with a dipole correction. Its k-mesh is 2×2 shifted for structures and 3×3 shifted for energies, which are extrapolated from a Gaussian smearing of 0.2 eV. Each energy had a search for lower electronic states. rev-vdW-DF2's also tested for a magnet, and the other methods have spin only where it found one. Wavenumbers are with the slab held still, so by the reduced mass the stretch of a bond to one of its atoms is too low, by up to about half where that atom is much the lighter. Reactants and products are each at their lowest found, and apart, from runs that aren't among those timed here. For a metal complex that any cycle doses, a whole silane, H2, O2, O3 and N2O, that is only among the forms in which it lands from the gas. Free molecules and solids were relaxed in rev-vdW-DF2 too, in cells and meshes of their own, and each method has one cutoff for them and the slab. Atoms count as bonded within 1.22 times the sum of their covalent radii plus 0.1 Å, and hollows of different stacking aren't told apart.", "search": "The learned potential PET-MAD began 18 scans and 40 guesses with the bonds half made, and refined the lowest. Another learned potential climbed from 32 copies of the lowest tops. DFT tried 3 of the lowest paths, and a lower one may exist. Moves between sites and conformers are taken to be faster than the step. One calculator jumped between all these structures, which is the likely cause of any warning on its trajectory's energy.", "known_errors": ["Against 15 barriers of small molecules on Ru, Rh, Ir and NiAl, derived from measurements (three are those of functionals that match molecular beams, one of them RPBE), the mean absolute error was 0.41 eV (46% of the mean size) in rev-vdW-DF2, 0.50 (55%) in r²SCAN+rVV10, 0.35 (39%) in optB88-vdW and 0.16 (18%) in RPBE. On average rev-vdW-DF2 put the 7 from the gas 0.56 eV (77%) too low, the 5 splittings on the surface 0.29 eV (31%) too low and the 3 recombinations 0.28 eV (22%) too high. In rev-vdW-DF2, 29 differences between them of over 0.2 eV (0.87 on average) were 58% off, and 86% had the right sign. So rev-vdW-DF2 missed our pass mark (0.2 eV and 25%, with differences under 50% off and 85% right in sign). RPBE met it. Trends between faces are barely tested. No measured case had a halogen, a precursor or a large ligand, or was on Mo or a silicide.", "A random 162 steps were searched again on PET-MAD alone, about three times as hard and from another seed. In rev-vdW-DF2 its top was over 0.1 eV lower (about 14% of a typical barrier) in 24, and that much higher in 11. Only 10 of the lower ones were converged saddles that lead to the products, and those were at most 0.5 eV lower.", "As a test of the program alone, VASP made r²SCAN+rVV10 single points on the same structures for 1099 steps of smaller fragments without spin. Its barriers differed from our DFT code's by a mean 0.004 eV (0.6% of their mean size), and by at most 0.03."], "outcome": "In DFT a rough band between a minimum of the reactants and one of the products showed no saddle above both, so the top is the highest minimum on it.", "top_above_the_free_molecule_eV": {"rev-vdW-DF2": -0.13, "r²SCAN+rVV10": -0.19, "optB88-vdW": -0.19, "RPBE": 0.06, "range": "0.25 eV, 175% of their mean size (0.06 eV without RPBE)", "signs": "differ, but only by RPBE's"}, "rates": {"about": "By transition-state theory, at kT/h over the highest in free energy of the top and the two sides, with no tunnelling, diffusion or count of equivalent paths. Where two fragments meet, a constant is per site, and is to be multiplied by both coverages. The adsorbate's atoms vibrate harmonically on a rigid slab, with imaginary modes and those under 50 cm⁻¹ raised to that, which understates the entropy of what is loosely bound.", "°C": [200, 300, 400], "backward": {"rev-vdW-DF2_zero_point_change_to_the_top_eV": 0.06, "rev-vdW-DF2_prefactor_over_the_top_at_300_°C_per_s": "6.5e+14", "log10_rate_constant_per_s": {"rev-vdW-DF2": [-1.5, 1.5, 3.6], "r²SCAN+rVV10": [-4.3, -0.8, 1.6], "optB88-vdW": [-0.2, 2.5, 4.4], "RPBE": [3.8, 5.8, 7.2], "range": [8.1, 6.6, 5.6], "range_without_RPBE": [4.1, 3.3, 2.8]}}}, "in_rev-vdW-DF2": {"apart": {"SiH2F*": "Si to 1 Rh", "H*": "H to 3 Rh"}, "along_the_path": {"before": {"eV_against_the_top_on_the_structures_mesh": 0.0, "parting_Si2–H4_Å": 1.49, "bonded": "no bond to the slab"}, "top": {"eV_against_the_top_on_the_structures_mesh": 0.0, "parting_Si2–H4_Å": 1.49, "bonded": "no bond to the slab"}, "after": {"eV_against_the_top_on_the_structures_mesh": -3.65, "parting_Si2–H4_Å": 3.19, "bonded": "Si to 3 Rh; H to 3 Rh (×3)"}}, "at_the_top": {"bonds_to_the_slab_Å": "none, and the nearest contact is 3.33 Å", "own_bonds_Å": {"F1–Si2": 1.62, "Si2–H3": 1.49, "Si2–H4": 1.49, "Si2–H5": 1.49}, "bader_charge_e": -0.03, "bader_charges_e": {"F1": -0.88, "Si2": 2.83, "H3": -0.66, "H4": -0.66, "H5": -0.66}, "work_function_eV": {"clean": 5.43, "with_it": 4.89}, "largest_move_of_a_slab_atom_Å": 0.0, "wavenumbers_cm-1": "36i 32i 28i 8 24 45 696 698 819 931 934 957 2189 2200 2200", "structure_Å": "F1 0.00 0.00 2.96; Si2 0.03 -0.02 4.58; H3 1.25 0.69 5.02; H4 -1.19 0.66 5.07; H5 0.06 -1.44 5.01"}}, "notes": ["SiH3F* has no energy, as it relaxed to SiF* + 3 H*.", "Past the top further bonds part, to give SiF* + 3 H*, so the path doesn't end at the equation's products, and any backward rate follows only from detailed balance."], "doubts": ["Some of these results are doubtful; see the notes after them."], "notes_on_the_results": {"doubts": ["On PET-MAD the molecule broke as it landed in 39 of 40 tries, so it probably also has a faster way to split than this one."]}, "run_times": ["a search for a fragment's poses with the learned potential PET-MAD (69 atoms): 271 s on 16 vCPUs (AMD EPYC).", "a search for a step's saddles with the learned potential PET-MAD (69 atoms): 1,268 s on 16 vCPUs (AMD EPYC).", "rev-vdW-DF2 search for a saddle and its ends in our DFT code, with the learned potential PET-MAD choosing the steps (69 atoms): 1,244 s on 16 vCPUs (AMD EPYC).", "rev-vdW-DF2 relaxation of a slab in our DFT code (64 atoms): 27 s on 16 vCPUs (AMD EPYC).", "rev-vdW-DF2 single point on a slab in our DFT code, with a search for lower electronic states, 3 runs (64 to 69 atoms): 18 to 750 s each on 16 vCPUs (AMD EPYC, Intel Xeon).", "r²SCAN+rVV10 single point on a slab in our DFT code, with a search for lower electronic states, 2 runs (64 to 69 atoms): 101 to 138 s each on 16 vCPUs (AMD EPYC).", "optB88-vdW single point on a slab in our DFT code, with a search for lower electronic states, 2 runs (64 to 69 atoms): 40 to 235 s each on 16 vCPUs (AMD EPYC, Intel Xeon).", "RPBE single point on a slab in our DFT code, with a search for lower electronic states, 2 runs (64 to 69 atoms): 29 to 40 s each on 16 vCPUs (AMD EPYC).", "searches for saddles and their ends with a learned potential, and not DFT (69 atoms): 29 s on one shared H100.", "rev-vdW-DF2 force constants of an adsorbate by finite differences in our DFT code (69 atoms): 447 s on 16 vCPUs (AMD EPYC)."]}